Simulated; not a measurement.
{"formula": "Dy3AgGeS7", "space_group": "P6_3", "property": "point defect", "of": {"defect": "Dy on Ge's site"}, "method": {"name": "HSE06 supercell at one k-point, with the atoms held where r²SCAN left them after a search in PBEsol, and corrected for its size, with the 4f electrons of Dy held in the core, as many as Dy³⁺ has", "program": "VASP 6.6.1, with our DFT code for the band gap and the permittivities, and pydefect 0.10.1 for the correction", "known_error": "This sort of defect wasn't checked systematically, but donors' levels deeper than 0.1 eV were 0.3 eV from measured ones on average, and anion vacancies' 0.5 eV; any level at which the 4f shell of Dy gains or loses an electron is missing, and so is any charge that needs one."}, "notes": ["Charges from +3 to −1 were calculated, in a supercell of 48 atoms whose images lie 10.0 Å apart. There, at one mean-value k-point, away from Γ, VASP relaxed 15 defect structures with PBEsol, and then, with r²SCAN, the best at each charge that the defect held. A relaxation stops, often at its first step in the second functional, once it is predicted to gain under 4 meV more in the first or 8 meV in the second, and that gain is counted. One that runs out of steps may have up to 50 meV left. The size correction (after Kumagai and Oba) uses a static permittivity of 15.8 to 16.3 by axis.", "This Dy has no valence electron left to give once the defect's charge is −1, so at +1 the further holes are on the host's atoms. Only the nearest neighbours are listed, so longer bonds may be left out.", "The remaining notes are on the crystal's structure and ground state.", "Dy is calculated as trivalent, with its 4f electrons held in the core, so their moment and levels are left out. Its PAW file is pslibrary's, regenerated with an added f projector that was set by agreement with VASP.", "r²SCAN puts Cu's and Ag's filled d levels too high, so such a compound's gap is typically 0.6 to 1.1 eV too narrow, and can close."], "caution": "Some of these results are doubtful; see the notes after them.", "structure": {"cell": {"a": 9.981, "c": 5.774}, "sites": [["Ag", "2a", 0, 0, 0], ["Dy", "6c", 0.1332, 0.361, 0.3978], ["Ge", "2b", "1/3", "2/3", 0.813], ["S", "2b", "1/3", "2/3", 0.1919], ["S", "6c", 0.107, 0.275, 0.9366], ["S", "6c", 0.1016, 0.5807, 0.6514]], "relaxed_in": "r²SCAN", "starting_structure": "a guess, made by putting other elements into another crystal's structure, and relaxing or resizing it with learned potentials"}, "values": {"host_band_gap_eV": 2.92, "stable_charges": null, "transition_levels": [{"charges": "+1/-1", "above_valence_band_eV": null, "below_conduction_band_eV": null}]}, "ground_state": {"method": "r²SCAN", "program": "our DFT code", "energy_above_hull_meV_per_atom": 10, "magnetic_order_without_4f_moments": "none"}, "notes_on_the_results": {"notes": ["VASP then ran HSE06 on three of the defect's structures and on the perfect cell, with the atoms held. Those are the states that were stable in r²SCAN or might become so, and the hybrid hasn't tested any other charge. The valence-band top is the perfect cell's highest level, moved by r²SCAN's step from its k-point to the true top, and the gap of 2.9 eV is HSE06's by our DFT code. The 4f electrons of Dy are held in the core, so any band edge, level or trapping that they would bring is left out.", "As the Fermi level rises through the gap, the defect's charge seems to go from +1 to −1. (+1/−1) isn't settled: at a charge of 0, the search for a trapped hole found only one that has at most a quarter of its orbital on any one atom, and whose depth this method can't give. Such a carrier can still be a small polaron that one atom shares with its neighbours. By r²SCAN or r²SCAN+rVV10, with the self-interaction taken out, most that we examined had over two thirds of their orbital on seven atoms. Whatever that state's energy, the charges +1 and −1 cross 0.44 eV above the valence-band top and 2.49 eV below the conduction-band bottom, so the acceptor level is at least that deep. The charge of +1 may not be stable at all, since the state at a charge of 0 may lie lower.", "Counting from the valence-band top, the study from r²SCAN's energies, in the same gap, has (+1/−1) unsettled at 0.36 eV.", "At a charge of −1, it has 4 S at 2.48 to 2.57 Å, where Ge had 4 S at 2.19 to 2.23 Å. At a charge of +1, it has 4 S at 2.54 to 2.60 Å, where Ge had 4 S at 2.19 to 2.23 Å, and lies 0.3 Å off the site, and one S atom has moved 0.8 Å away from the defect's site, and two S have formed a bond of 2.07 Å.", "HSE06 often makes so wide a gap too narrow, by a few tenths of an eV or, in the widest, by over 2 eV, so levels may lie further from one edge or both than is given, and one just inside the true gap may be missed."]}, "run_times": {"this_property": ["Our DFT code, r²SCAN single point (24 atoms, 36 k-points): 14 s on 4 vCPUs (AMD EPYC).", "Our DFT code, HSE06 single point with band energies (24 atoms, 36 k-points, bands at 4 k-points): 11 min on 16 vCPUs (Intel Xeon).", "Our DFT code, r²SCAN single point with band energies (24 atoms, 45 k-points, bands at 4 k-points): 22 s on 4 vCPUs (AMD EPYC).", "Our DFT code, r²SCAN DFPT Γ-point phonons, permittivity and Born charges with their ground state (24 atoms, 45 k-points, 288-point k-mesh for the field's response in a reduced basis): 26 min on 16 vCPUs (Intel Xeon).", "pydefect, finite-size charge corrections, 27 runs: 2 to 3 s each on 4 vCPUs (AMD EPYC), summing to 60 s.", "Its runs, timed or not, include those on the perfect crystal, and the semilocal search for the defect's structures."]}}